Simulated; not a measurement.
{"material": "amorphous Sb₃₂Te₆₈", "family": "infrared chalcogenide glasses", "design": {"base": "Te", "second": "Sb", "second_percent": 32, "third": null, "third_percent": 0, "fourth": null, "fourth_percent": 0}, "nominal_atomic_percent": {"Sb": 32.0, "Te": 68.0}, "method": "A learned potential (a NEP) cooled 6 melts of about 100 atoms (starting temperature 1200 K) at 2.1 to 6.3 K/ps, under 0.3 GPa, and another, PET-MAD, annealed them. r²SCAN+rVV10 then relaxed each glass's atoms and volume at 0 K. The melts were cooled under a load, which was chosen to bring six trial glasses near their measured densities. So fast a quench leaves more disorder than a real glass has, and the composition may really crystallise or unmix. VASP then calculated the cells in r²SCAN+rVV10 at one k-point, without spin. A cell counts as relaxed if no force is over 0.15 eV/Å. A learned potential proposes how the ions follow a strain or a field, and directions in which it slides are pinned. That can leave one cell's modulus a fifth too high. The moduli are Voigt's averages, an upper bound. Neighbours are counted within 0.4 Å of the sum of their covalent radii but not across four-membered rings, and their means are over the atoms. The mean bond length averages each kind of bond's median. The formation energy is from the elements' crystals and molecules, whose runs had their own cutoff and k-meshes, with no correction. The electrons' responses are plain r²SCAN's. The spectrum is of independent electrons on a finer mesh, with the empty bands raised by HSE06's shift. Tauc's line is fitted where α is 100,000 to 400,000 per cm. The index is at 1550 nm, from that spectrum alone. The index leaves out the defects' absorption, below the Tauc gap or under 0.25 eV in r²SCAN. A nearly gapless cell's index can be a fifth from the others'.", "check_against_measurements": {"summary": "Against measurements on chalcogenide films and glasses, this method's mean error, and its root-mean-square error in a change, were: density 3% low and 4% (32 cases, and 1 with no value); Young's modulus 14% low and 20% (32 cases); index 7% high and 11% (18 cases); dielectric constant κ 4% high and 24% (8 cases, and 2 with no value); Tauc gap 22% low and 29% (27 cases). Over amorphous materials of all sorts, they were 1% high and 2% for 50 bond lengths, and 1% high and 13% for 53 coordination numbers. Between like materials the Tauc gap did no better than predicting no change. There were too few cases to judge dielectric constant κ. No formation energy or thermal conductivity was compared.", "properties": {"density": {"bar": "met", "least_change_taken_as_resolved": "10%"}, "Young's modulus": {"bar": "missed, with an error in a change of 20%, against a bar of 13% and 44% for predicting no change", "least_change_taken_as_resolved": "22%"}, "refractive index": {"bar": "missed, with an error in a change of 11%, against a bar of 3.5% and 22% for predicting no change", "least_change_taken_as_resolved": "13%"}, "mean bond length": {"bar": "missed, with an error in a change of 2.7% among films, against a bar of 2% and 22% for predicting no change", "least_change_taken_as_resolved": "4%"}, "mean coordination number": {"bar": "missed, with an error in a change of 13% (15% among films), against a bar of 10% and 69% for predicting no change", "least_change_taken_as_resolved": "17%"}}, "failed": {"Tauc gap, between like materials": "an error in a change of 29%, against a bar of 9% and 24% for predicting no change"}}, "remarks": ["Tauc's line is fitted to the cells' mean r²SCAN spectrum of independent electrons, raised by that much, where α is 100,000 to 400,000 cm⁻¹."], "caution": "Some of these results are doubtful; see the notes after them.", "density_g_per_cm3": {"mean": 5.894, "standard_error": 0.021, "cells": 5}, "youngs_modulus_gpa": {"mean": 20.818, "standard_error": 0.463, "cells": 4}, "refractive_index": {"mean": 5.109, "standard_error": 0.05, "cells": 3}, "tauc_gap_ev": {"mean": 0.608, "standard_error": 0.041, "cells": 3}, "mean_coordination": {"mean": 2.624, "standard_error": 0.024, "cells": 5}, "mean_bond_length_angstrom": {"mean": 2.902, "standard_error": 0.008, "cells": 5}, "formation_energy_ev_per_atom": {"mean": 0.018, "standard_error": 0.002, "cells": 5}, "reuss_lower_bound_on_youngs_modulus_gpa": 17.604, "neighbours": {"Sb": {"Sb": {"number": 0.075, "median_distance_angstrom": 2.946}, "Te": {"number": 3.312, "median_distance_angstrom": 2.914}}, "Te": {"Sb": {"number": 1.559, "median_distance_angstrom": 2.914}, "Te": {"number": 0.706, "median_distance_angstrom": 2.843}}}, "spectrum": {"note": "Near and below the gap it includes the defect states that so fast a quench leaves.", "photon_energy_ev": [0.1, 0.6, 1.1, 1.6, 2.1, 2.6, 3.1, 3.6], "epsilon_2": [0.0, 8.215, 10.481, 19.525, 25.087, 24.199, 19.45, 14.906]}, "notes_on_the_results": {"remarks": ["5 of the 6 melts showed Bragg peaks at first, and ended amorphous only when cooled again, faster.", "1 of the 6 melts ended with crystallites or stacked layers, and is left out.", "Cell 1 gave no response to a field. Its gap in r²SCAN is under 0.25 eV, which is too narrow for a finite field.", "Cell 2 gave no response to a field. Its gap in r²SCAN is under 0.25 eV, which is too narrow for a finite field.", "Cell 2 gave no elastic constants. The learned potential, which proposes the ions' moves, kept sliding into other minima.", "HSE06's highest filled and lowest empty levels at Γ, which may be a defect's, lie 0.23, 0.26, 0.78 eV apart in the cells. It puts the six levels on each side of the gap 0.25 eV further apart, on average, than r²SCAN does.", "The cells' own indices are 5.020, 5.136, 5.188, and those cells' mean density is 5.897 g/cm³.", "These cells' mean spectrum absorbs at the index's wavelength (α is about 50,000 cm⁻¹), so that figure is the real part."]}, "run_times": ["melt and quench on a learned NEP in LAMMPS, and an anneal on PET-MAD-S 1.6, 6 runs (100 atoms): 1,318 to 1,480 s each on 4 vCPUs (AMD EPYC).", "r²SCAN+rVV10 relaxation in VASP, 5 runs (100 atoms): 1,252 to 2,969 s each on 16 vCPUs (AMD EPYC).", "r²SCAN response to a field in VASP, with no result, 2 runs: 72 to 176 s each on 16 vCPUs (AMD EPYC, Intel Xeon).", "r²SCAN+rVV10 elastic constants in VASP, 4 runs (100 atoms): 1,216 to 1,924 s each on 16 vCPUs (Intel Xeon).", "HSE06 levels in VASP, 3 runs (100 atoms): 172 to 402 s each on 16 vCPUs (AMD EPYC, Intel Xeon).", "r²SCAN optical spectrum in VASP, 3 runs (100 atoms): 652 to 913 s each on 16 vCPUs (AMD EPYC, Intel Xeon).", "r²SCAN+rVV10 elastic constants in VASP, with no result: 255 s on 16 vCPUs (Intel Xeon).", "r²SCAN response to a field in VASP (100 atoms): 7,541 s on 16 vCPUs (AMD EPYC).", "r²SCAN+rVV10 force constants in VASP (100 atoms): 797 s on 16 vCPUs (AMD EPYC)."]}